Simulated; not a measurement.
{"formula": "ZrSe2", "space_group": "P-6m2", "property": "one free layer's structure and bands, and the energy to peel it off the crystal", "of": {"layer": "kind 1 of 3"}, "method": {"name": "r²SCAN+rVV10, with HSE06 for the gap that is marked so", "program": "dft", "known_error": "In our tests its exfoliation energies lay within the wide scatter of measurements for three crystals and 35% under the one measurement for a fourth, the gaps of 11 monolayers were on average a fifth narrower than tunnelling spectra give on a substrate (which itself narrows them), and the ionisation energies of three dichalcogenides were within 0.15 eV of the usual values on a substrate, so that with the narrow gaps their affinities came out 0.4 to 0.6 eV too large, while wide-gap BN's ionisation energy was 1.5 eV too small. Those tests were all without HSE06."}, "notes": ["The layer's values leave out spin–orbit coupling.", "The crystal has layers of more than one kind, which stay unlike when they are free, so the energies and the spacing are their means.", "The shortest contact between the crystal's layers is Se–Se.", "The layer was relaxed with about 14 Å of vacuum between its images, keeping its symmetry, and wasn't tested for distortions or unstable vibrations. Its cell is converged to about 0.3% by its stress, with any steps made between relaxations in fixed cells.", "The space group and the ground state are the bulk crystal's, as are the sizes of the errors in the later notes, though their warnings about the method hold for the layer too."], "caution": "Some of these results are doubtful; see the notes after them.", "structure": {"free_layer": {"layer_group_in_its_standard_setting": "p-6m2", "cell": {"a": 3.692, "b": 3.692, "gamma": 120.0}, "columns": ["element", "x", "y", "height_Å"], "atoms": [["Zr", 0.6667, 0.3333, 0.0], ["Se", 0.3333, 0.6667, -1.675], ["Se", 0.3333, 0.6667, 1.675]], "relaxed_in": "r²SCAN+rVV10"}, "bulk_crystal": {"cell": {"a": 3.738, "c": 25.661}, "sites": [["Zr", "1a", 0, 0, 0], ["Zr", "1d", "1/3", "2/3", 0.5], ["Zr", "2i", "2/3", "1/3", 0.2518], ["Se", "2g", 0, 0, 0.1898], ["Se", "2g", 0, 0, 0.4352], ["Se", "2h", "1/3", "2/3", 0.3138], ["Se", "2i", "2/3", "1/3", 0.0648]], "relaxed_in": "r²SCAN+rVV10", "starting_structure": "a calculated one from the Open Quantum Materials Database"}}, "values": {"exfoliation_energy_meV_per_Å2": 16.7, "exfoliation_energy_meV_per_atom": 67, "exfoliation_energy_from_a_better_stacking_meV_per_Å2": 17.8, "layer_band_gap_eV": 1.08, "layer_gap_is_direct": false, "layer_least_direct_gap_eV": 1.36, "layer_valence_top_at": "a point 0.3 of the way from Γ to K", "layer_conduction_bottom_at": "a point 0.8 of the way from Γ to M", "layer_band_gap_hse06_eV": 1.52, "layer_ionisation_energy_eV": 6.66, "layer_electron_affinity_eV": 5.58, "layer_magnetic_order": "none", "layer_thickness_between_outermost_nuclei_Å": 3.35, "layer_strain_when_freed_percent": -1.2, "layer_spacing_in_the_crystal_Å": 6.42, "shortest_contact_between_layers_Å": 3.79}, "ground_state": {"method": "r²SCAN+rVV10", "program": "dft", "energy_above_hull_meV_per_atom": 92, "magnetic_order": "none"}, "notes_on_the_results": {"notes": ["By an estimate from runs of rigid layers, the crystal would gain 1.1 meV/Å² by sliding its layers to another stacking.", "Where the edges lie is less sure than the gap, since other valleys may come close.", "In HSE06, by the DFT code, at the same positions and without spin–orbit coupling, the layer's gap is 1.52 eV, indirect by 0.38 eV. The crystal's gap in HSE06 is 0.59 eV.", "The remaining notes are on the crystal's structure and ground state.", "The crystal's relaxation began in space group Amm2 with 12 atoms in the primitive cell, and ended within 0.03 Å of the higher symmetry of space group P-6m2.", "The crystal lies 92 meV per atom above another structure of this formula, one from the Materials Project in space group P-3m1.", "In r²SCAN+rVV10, a gap as narrow as this crystal's is often half the real one, or less."]}, "run_times": {"this_property": ["r²SCAN+rVV10 single point, 7 runs: from 3 s (3 atoms, 36 k-points, cell with vacuum) to 20 s (12 atoms, 162 k-points) on 4 vCPUs (AMD EPYC), summing to 44 s.", "r²SCAN+rVV10 single point, 7 runs (12 atoms, 162 k-points): 13 to 22 s each on 16 vCPUs, summing to 1.9 min.", "r²SCAN+rVV10 relaxation in a fixed cell, 9 runs (3 atoms, 81 k-points, cell with vacuum): from 4 s to 6 s (both of those: 4 steps) on 4 vCPUs (AMD EPYC), summing to 45 s.", "r²SCAN+rVV10 single point with band energies, 6 runs (3 atoms, cell with vacuum): from 6 s to 8 s (both of those: 36 k-points, bands at 53 k-points) on 4 vCPUs (AMD EPYC), summing to 43 s.", "HSE06 single point with band energies, 4 runs: from 12 s (3 atoms, 98 k-points, bands at 1 k-point, cell with vacuum) to 52 s (12 atoms, 60 k-points, bands at 6 k-points) on 16 vCPUs (AMD EPYC), summing to 1.7 min.", "Together these used 67 vCPU-minutes."]}}